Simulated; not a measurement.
{"formula": "Cs3Ag2BaBr9", "space_group": "P-3m1", "property": "electric field gradients and quadrupole couplings", "method": {"name": "r²SCAN+rVV10", "program": "dft", "known_error": "In our tests on 74 crystals, 83 quadrupole couplings of various elements lay typically 10% from the measured ones, and within 25% four times in five, though small ones can be far off."}, "notes": ["The gradients are for atoms at rest. Vzz is the tensor's principal value of largest size. A coupling is the size of eQVzz/h, for the isotope's tabulated quadrupole moment Q (Stone, IAEA, INDC(NDS)-0833, 2021). A site's number counts its element's sites in the structure's order."], "caution": "Some of these results are doubtful; see the notes after them.", "structure": {"cell": {"a": 7.853, "c": 10.061}, "sites": [["Cs", "1a", 0, 0, 0], ["Cs", "2d", "1/3", "2/3", 0.3071], ["Ag", "2d", "1/3", "2/3", 0.8542], ["Ba", "1b", 0, 0, 0.5], ["Br", "3e", 0.5, 0, 0], ["Br", "6i", 0.1743, 0.8257, 0.6949]], "relaxed_in": "r²SCAN+rVV10", "starting_structure": "a calculated one from the Alexandria database"}, "values": {"sites": {"Cs1": {"Vzz_1e21_V_per_m2": -0.65, "asymmetry": 0.0, "isotope": "133Cs", "quadrupole_coupling_size_MHz": 0.054, "highest_NQR_line_MHz": 0.012}, "Cs2": {"Vzz_1e21_V_per_m2": 1.81, "asymmetry": 0.0, "isotope": "133Cs", "quadrupole_coupling_size_MHz": 0.15, "highest_NQR_line_MHz": 0.032}, "Ag": {"Vzz_1e21_V_per_m2": -0.34, "asymmetry": 0.0}, "Ba": {"Vzz_1e21_V_per_m2": -6.6, "asymmetry": 0.0, "isotope": "137Ba", "quadrupole_coupling_size_MHz": 37.7, "highest_NQR_line_MHz": 18.8}, "Br1": {"Vzz_1e21_V_per_m2": 48.3, "asymmetry": 0.01, "Vzz_axis": "towards a neighbouring Ag", "isotope": "79Br", "quadrupole_coupling_size_MHz": 361, "highest_NQR_line_MHz": 180}, "Br2": {"Vzz_1e21_V_per_m2": 20.6, "asymmetry": 0.08, "Vzz_axis": "towards a neighbouring Ag", "isotope": "79Br", "quadrupole_coupling_size_MHz": 154, "highest_NQR_line_MHz": 77.1}}}, "ground_state": {"method": "r²SCAN+rVV10", "program": "dft", "energy_above_hull_meV_per_atom": 84, "magnetic_order": "none"}, "notes_on_the_results": {"notes": ["By Löwdin's projections, Br1's p orbital along the axis of Vzz holds 1.57 electrons, and the two across it 1.90 each on average; Br2's p orbital along the axis of Vzz holds 1.70 electrons, and the two across it 1.87 each on average. These counts move charge from anions to cations, so they compare only between sites with like neighbours, and to about 0.03 electron. In our tests such counts followed large changes of a gradient, but not always those of about 10%.", "At Cs1, Cs2, Ag and Ba, a coarser mesh of k-points may change the gradient by up to a quarter, or by 0.04 × 10²¹ V/m² where it is small.", "The remaining notes are on the crystal's structure and ground state.", "The ground state's Fermi level lies about 0.3 eV below a gap of about 3.3 eV, with 2 holes between them for every 15 atoms.", "By the formula's charges, there are holes on its Ag or its anions, which r²SCAN+rVV10 may spread too far. So the real crystal may have moments or a gap, as most other salts with such holes do in our calculations."]}, "run_times": {"this_property": ["r²SCAN+rVV10 single point with electric field gradients, 2 runs (15 atoms): 29 s (240 k-points) and 40 s (448 k-points) on 16 vCPUs (Intel Xeon).", "r²SCAN+rVV10 single point (15 atoms, 240 k-points): 27 s on 16 vCPUs (Intel Xeon).", "Together these used 26 vCPU-minutes."]}}